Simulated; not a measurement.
{"series": "Ions by the loss of X from Sn(NH2)X, in the gas", "what_changes": "the ligand X", "about": "These values are gathered from the members' own records, and the series may have further members that aren't given here. A pair of members is compared in the methods that have both. The methods disagree on it if two put it in opposite orders, each by more than any stated margin, and it's otherwise too close to tell if one is within that margin. Signs are counted likewise. A percentage is null where the mean size is within the margin. Agreement between methods doesn't show that they're right.", "quantities": [{"quantity": "the threshold at 0 K of dissociative attachment, with the electron on what is lost, in eV", "methods_and_checks": ["A threshold is the least energy that an electron has to bring for the parts at rest, with no barrier or resonance calculated, and a negative one means that the step gives out energy. Single points in PySCF, in a triple-zeta basis with diffuse functions (quadruple zeta for CCSD(T)), on ωB97X-D3(BJ) structures, with a shared spin–orbit shift and, unless the value is vertical, zero-point energy. A member may never have been made. Each ion has the lowest form that any start reached. Other isomers weren't searched for, and may lie lower. Thresholds of attachment aren't checked against measurements."], "members": [{"member": "e⁻ + SnH(NH2) → Sn(NH2) + H⁻ (X = H)", "ωB97M-V": 1.94, "PBE0-D3(BJ)": 2.02, "r²SCAN-D4": 1.96, "B2GP-PLYP-D3(BJ)": 2.1, "CCSD(T)": 1.98}, {"member": "e⁻ + SnMe(NH2) → Sn(NH2) + CH3⁻ (X = Me)", "ωB97M-V": 2.42, "PBE0-D3(BJ)": 2.48, "r²SCAN-D4": 2.39, "B2GP-PLYP-D3(BJ)": 2.47, "CCSD(T)": 2.41}, {"member": "e⁻ + SnF(NH2) → Sn(NH2) + F⁻ (X = F)", "ωB97M-V": 1.9, "PBE0-D3(BJ)": 1.88, "r²SCAN-D4": 1.96, "B2GP-PLYP-D3(BJ)": 1.86, "CCSD(T)": 1.91}, {"member": "e⁻ + SnCl(NH2) → Sn(NH2) + Cl⁻ (X = Cl)", "ωB97M-V": 0.52, "PBE0-D3(BJ)": 0.57, "r²SCAN-D4": 0.56, "B2GP-PLYP-D3(BJ)": 0.57, "CCSD(T)": 0.55}, {"member": "e⁻ + Sn(NH2)2 → Sn(NH2) + NH2⁻ (X = NH2, amido)", "ωB97M-V": 2.55, "PBE0-D3(BJ)": 2.58, "r²SCAN-D4": 2.55, "B2GP-PLYP-D3(BJ)": 2.56, "CCSD(T)": 2.51}], "agreement": {"margin": 0.05, "all methods": {"on_each_member's_sign": {"agree": 5, "disagree": 0}, "on_each_pair's_order": {"agree": 9, "disagree": 0, "too_close_to_tell": 1}}, "PBE0-D3(BJ) against ωB97M-V": {"on_each_member's_sign": {"agree": 5, "disagree": 0}, "on_each_pair's_order": {"agree": 9, "disagree": 0, "too_close_to_tell": 1}, "mean_difference": 0.04, "mean_absolute_difference_as_percent_of_the_mean_size": 2.6, "mean_absolute_difference_in_changes_between_members_as_percent_of_their_mean_size": 5.0}, "r²SCAN-D4 against ωB97M-V": {"on_each_member's_sign": {"agree": 5, "disagree": 0}, "on_each_pair's_order": {"agree": 9, "disagree": 0, "too_close_to_tell": 1}, "mean_difference": 0.018, "mean_absolute_difference_as_percent_of_the_mean_size": 1.6, "mean_absolute_difference_in_changes_between_members_as_percent_of_their_mean_size": 4.8}, "B2GP-PLYP-D3(BJ) against ωB97M-V": {"on_each_member's_sign": {"agree": 5, "disagree": 0}, "on_each_pair's_order": {"agree": 9, "disagree": 0, "too_close_to_tell": 1}, "mean_difference": 0.046, "mean_absolute_difference_as_percent_of_the_mean_size": 3.3, "mean_absolute_difference_in_changes_between_members_as_percent_of_their_mean_size": 9.6}, "CCSD(T) against ωB97M-V": {"on_each_member's_sign": {"agree": 5, "disagree": 0}, "on_each_pair's_order": {"agree": 9, "disagree": 0, "too_close_to_tell": 1}, "mean_difference": 0.006, "mean_absolute_difference_as_percent_of_the_mean_size": 1.4, "mean_absolute_difference_in_changes_between_members_as_percent_of_their_mean_size": 4.4}}}, {"quantity": "the threshold at 0 K of dissociative ionisation, in eV", "methods_and_checks": ["A threshold is the least energy that an electron has to bring for the parts at rest, with no barrier or resonance calculated, and a negative one means that the step gives out energy. Single points in PySCF, in a triple-zeta basis with diffuse functions (quadruple zeta for CCSD(T)), on ωB97X-D3(BJ) structures, with a shared spin–orbit shift and, unless the value is vertical, zero-point energy. A member may never have been made. Each ion has the lowest form that any start reached. Other isomers weren't searched for, and may lie lower. The check that follows covers only the members that are marked as within it. On 16 measured thresholds of dissociative ionisation (of halomethanes, three hydrides and three carbonyls), ωB97M-V is off by a mean of 0.25 eV (2.1%), which passes the limit of 3% that was set beforehand, as do its trends."], "members": [{"member": "e⁻ + SnH(NH2) → Sn(NH2)⁺ + H + 2 e⁻ (X = H)", "ωB97M-V": 9.28, "PBE0-D3(BJ)": 9.23, "r²SCAN-D4": 9.34, "B2GP-PLYP-D3(BJ)": 9.17, "CCSD(T)": 9.31}, {"member": "e⁻ + SnMe(NH2) → Sn(NH2)⁺ + CH3 + 2 e⁻ (X = Me)", "ωB97M-V": 9.05, "PBE0-D3(BJ)": 9.04, "r²SCAN-D4": 8.97, "B2GP-PLYP-D3(BJ)": 8.98, "CCSD(T)": 9.07}, {"member": "e⁻ + SnF(NH2) → Sn(NH2)⁺ + F + 2 e⁻ (X = F)", "ωB97M-V": 11.82, "PBE0-D3(BJ)": 11.73, "r²SCAN-D4": 11.95, "B2GP-PLYP-D3(BJ)": 11.77, "CCSD(T)": 11.86}, {"member": "e⁻ + SnCl(NH2) → Sn(NH2)⁺ + Cl + 2 e⁻ (X = Cl)", "ωB97M-V": 10.69, "PBE0-D3(BJ)": 10.72, "r²SCAN-D4": 10.84, "B2GP-PLYP-D3(BJ)": 10.64, "CCSD(T)": 10.68}, {"member": "e⁻ + Sn(NH2)2 → Sn(NH2)⁺ + NH2 + 2 e⁻ (X = NH2, amido)", "ωB97M-V": 9.8, "PBE0-D3(BJ)": 9.75, "r²SCAN-D4": 9.78, "B2GP-PLYP-D3(BJ)": 9.77, "CCSD(T)": 9.84}], "agreement": {"margin": 0.05, "all methods": {"on_each_member's_sign": {"agree": 5, "disagree": 0}, "on_each_pair's_order": {"agree": 10, "disagree": 0}}, "PBE0-D3(BJ) against ωB97M-V": {"on_each_member's_sign": {"agree": 5, "disagree": 0}, "on_each_pair's_order": {"agree": 10, "disagree": 0}, "mean_difference": -0.034, "mean_absolute_difference_as_percent_of_the_mean_size": 0.5, "mean_absolute_difference_in_changes_between_members_as_percent_of_their_mean_size": 4.0}, "r²SCAN-D4 against ωB97M-V": {"on_each_member's_sign": {"agree": 5, "disagree": 0}, "on_each_pair's_order": {"agree": 10, "disagree": 0}, "mean_difference": 0.048, "mean_absolute_difference_as_percent_of_the_mean_size": 0.9, "mean_absolute_difference_in_changes_between_members_as_percent_of_their_mean_size": 8.8}, "B2GP-PLYP-D3(BJ) against ωB97M-V": {"on_each_member's_sign": {"agree": 5, "disagree": 0}, "on_each_pair's_order": {"agree": 10, "disagree": 0}, "mean_difference": -0.062, "mean_absolute_difference_as_percent_of_the_mean_size": 0.6, "mean_absolute_difference_in_changes_between_members_as_percent_of_their_mean_size": 2.6}, "CCSD(T) against ωB97M-V": {"on_each_member's_sign": {"agree": 5, "disagree": 0}, "on_each_pair's_order": {"agree": 10, "disagree": 0}, "mean_difference": 0.024, "mean_absolute_difference_as_percent_of_the_mean_size": 0.3, "mean_absolute_difference_in_changes_between_members_as_percent_of_their_mean_size": 1.7}}}, {"quantity": "the threshold at 0 K of dissociative attachment, with the electron on what remains, in eV", "methods_and_checks": ["A threshold is the least energy that an electron has to bring for the parts at rest, with no barrier or resonance calculated, and a negative one means that the step gives out energy. Single points in PySCF, in a triple-zeta basis with diffuse functions (quadruple zeta for CCSD(T)), on ωB97X-D3(BJ) structures, with a shared spin–orbit shift and, unless the value is vertical, zero-point energy. A member may never have been made. Each ion has the lowest form that any start reached. Other isomers weren't searched for, and may lie lower. Thresholds of attachment aren't checked against measurements."], "members": [{"member": "e⁻ + SnH(NH2) → Sn(NH2)⁻ + H (X = H)", "ωB97M-V": 2.18, "PBE0-D3(BJ)": 1.98, "r²SCAN-D4": 1.95, "B2GP-PLYP-D3(BJ)": 2.1, "CCSD(T)": 2.11}, {"member": "e⁻ + SnMe(NH2) → Sn(NH2)⁻ + CH3 (X = Me)", "ωB97M-V": 1.95, "PBE0-D3(BJ)": 1.78, "r²SCAN-D4": 1.58, "B2GP-PLYP-D3(BJ)": 1.91, "CCSD(T)": 1.87}, {"member": "e⁻ + SnF(NH2) → Sn(NH2)⁻ + F (X = F)", "ωB97M-V": 4.72, "PBE0-D3(BJ)": 4.48, "r²SCAN-D4": 4.57, "B2GP-PLYP-D3(BJ)": 4.7, "CCSD(T)": 4.66}, {"member": "e⁻ + SnCl(NH2) → Sn(NH2)⁻ + Cl (X = Cl)", "ωB97M-V": 3.59, "PBE0-D3(BJ)": 3.46, "r²SCAN-D4": 3.45, "B2GP-PLYP-D3(BJ)": 3.57, "CCSD(T)": 3.48}, {"member": "e⁻ + Sn(NH2)2 → Sn(NH2)⁻ + NH2 (X = NH2, amido)", "ωB97M-V": 2.7, "PBE0-D3(BJ)": 2.5, "r²SCAN-D4": 2.39, "B2GP-PLYP-D3(BJ)": 2.7, "CCSD(T)": 2.63}], "agreement": {"margin": 0.05, "all methods": {"on_each_member's_sign": {"agree": 5, "disagree": 0}, "on_each_pair's_order": {"agree": 10, "disagree": 0}}, "PBE0-D3(BJ) against ωB97M-V": {"on_each_member's_sign": {"agree": 5, "disagree": 0}, "on_each_pair's_order": {"agree": 10, "disagree": 0}, "mean_difference": -0.188, "mean_absolute_difference_as_percent_of_the_mean_size": 6.2, "mean_absolute_difference_in_changes_between_members_as_percent_of_their_mean_size": 3.6}, "r²SCAN-D4 against ωB97M-V": {"on_each_member's_sign": {"agree": 5, "disagree": 0}, "on_each_pair's_order": {"agree": 10, "disagree": 0}, "mean_difference": -0.24, "mean_absolute_difference_as_percent_of_the_mean_size": 7.9, "mean_absolute_difference_in_changes_between_members_as_percent_of_their_mean_size": 8.9}, "B2GP-PLYP-D3(BJ) against ωB97M-V": {"on_each_member's_sign": {"agree": 5, "disagree": 0}, "on_each_pair's_order": {"agree": 10, "disagree": 0}, "mean_difference": -0.032, "mean_absolute_difference_as_percent_of_the_mean_size": 1.1, "mean_absolute_difference_in_changes_between_members_as_percent_of_their_mean_size": 2.6}, "CCSD(T) against ωB97M-V": {"on_each_member's_sign": {"agree": 5, "disagree": 0}, "on_each_pair's_order": {"agree": 10, "disagree": 0}, "mean_difference": -0.078, "mean_absolute_difference_as_percent_of_the_mean_size": 2.6, "mean_absolute_difference_in_changes_between_members_as_percent_of_their_mean_size": 1.6}}}]}